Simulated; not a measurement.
{"formula": "Sc3MnZn2", "space_group": "P4/mmm", "property": "altermagnetism and spin splitting", "method": {"name": "r²SCAN", "program": "dft", "known_error": "Its classing of a given order agreed with a second analysis for all 137 antiferromagnets in our tests, so it is as sure as the calculated order and structure."}, "notes": ["These values belong to the calculated collinear order, which may well not be the real one, and another order would have others.", "The remaining notes are on the crystal's structure and ground state.", "r²SCAN can give a metal moments that are too large, or that the real one lacks, and can choose the wrong order."], "caution": "The crystal's structure or ground state is in some doubt; see the notes after the results.", "structure": {"cell": {"a": 3.354, "c": 10.027}, "sites": [["Sc", "1a", 0, 0, 0], ["Sc", "2g", 0, 0, 0.3316], ["Mn", "1d", 0.5, 0.5, 0.5], ["Zn", "2h", 0.5, 0.5, 0.1663]], "relaxed_in": "r²SCAN", "starting_structure": "a calculated one from the Alexandria database"}, "values": {"is_altermagnet": false, "largest_spin_moment_within_a_sphere_μB": 3.87}, "ground_state": {"method": "r²SCAN", "program": "dft", "energy_above_hull_meV_per_atom": 30, "magnetic_order": "antiferromagnetic", "kind_of_order_is_decided_in_this_method": false}, "notes_on_the_results": {"notes": ["In the calculated order, spins are parallel out to 9.49 Å, and opposed in all of the Mn–Mn pairs at 10.03 Å and in none at 10.06 Å. The real crystal's pattern can be another.", "It isn't an altermagnet, since a translation takes one spin's atoms to the other's, which makes the two spins' bands the same at every k-point. None of the orders that were searched is one.", "The remaining notes are on the crystal's structure and ground state.", "The magnetic order is undecided, since the lowest states are too close to rank with confidence."]}}